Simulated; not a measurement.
{"material": "amorphous SiO₂/largely crystalline HfO₂ with an oxide layer of 50% Al and 50% Ca, at 3.6×10¹⁴ cations/cm²", "family": "thinner and thicker dipole layers between amorphous silica and largely crystalline hafnia", "design": {"dopant": "Al", "codopant": "Ca", "share": 50, "cations": 4}, "added_cations_1e14_per_cm2": {"Al": 1.81, "Ca": 1.81}, "method": "Learned potentials made this structure. NEP89 quenched the two films, and PET-MAD relaxed them, and then, with every mass set to 25 u, melted the middle of the stack at 5000 K, held it at 3200 K for 4.5 ps, cooled it to 1400 K in 9 ps and then to 100 K, and relaxed it. r²SCAN at 500 eV (PAW, Γ point, dipole correction) then relaxed it for up to 12 steps, towards 0.12 eV/Å. Atoms tagged 0 stayed where the potentials put them, and those tagged 2 moved as one body. The undoped stacks' and crystalline oxides' values were calculated beforehand in the DFT code, with the same PAW files. A threshold shift is the vacuum step of a blank, which is the same stack with a layer of HfO₂, less this stack's. The blank's layer has as many cations as this one. What HSE06 adds to the blank is taken from a blank with eight. No cell was tested for whether bonds still join the silica to the hafnia.", "check_against_measurements": "At this dose the method failed its check. With La, Al and Y, mean shifts from the blank were 0.165 V off, where predicting no shift gives 0.166, though the three came out in the measured order. From the stack with no layer, which wasn't the check's zero, they were 0.05 V off. The measured values were interpolated or scaled from other doses, and the other elements and quantities are unchecked at this one. Measured with Al alone, in other stacks: +40 mV for each 10¹⁴/cm² (Suarez-Segovia et al., IEEE Electron Device Letters), and +0.12 V for 0.56 nm of its oxide (Zheng et al., IEEE Transactions on Electron Devices, 2022). No measured shift was compared for Ca.", "limits": "There is no silicon channel, gate metal or fixed charge, and the layer was put at the interface by hand. The potentials have no explicit long-range electrostatics. PET-MAD's energies favour large dipoles more than r²SCAN's do, so it probably exaggerates differences between layers. The slab's free faces can set its gap. The melt's height is fixed by an assumed volume for each oxide, which the added thickness mostly repeats.", "note": "This is one small glass. Its step scatters from glass to glass by 0.6 to 1.2 V, depending on the layer, so only the mean of many is a prediction. A state's shares are as the DFT code divides it among the atoms, and another division would give other shares.", "zero_of_the_shifts": "The blank only adds HfO₂ to HfO₂, which should shift nothing, yet its vacuum step lies 0.21 ± 0.05 V from that of the stack with no layer, for an unknown cause. So the zero of these shifts is unsure by about that much, and those from the blank were mostly more negative than the measured ones.", "threshold_shift_of_all_cells_V": {"mean": -0.305, "standard_error": 0.076, "cells": 128, "mean_from_the_stack_with_no_layer": -0.091}, "r2SCAN": {"vacuum_step_hafnia_less_silica_eV": -1.415, "slab_gap_eV": 3.726, "highest_filled_state_shares": {"Si": 0.0, "O": 0.94, "Hf": 0.0, "Al": 0.03, "Ca": 0.03}, "lowest_empty_state_shares": {"Si": 0.0, "O": 0.4, "Hf": 0.6, "Al": 0.0, "Ca": 0.0}, "threshold_shift_V": 0.077, "largest_force_left_eV_per_angstrom": 0.074, "dopants": {"Al": {"effective_coordination_number": 3.69, "oxygen_bond_angstrom": 1.772, "share_of_its_oxygens_on_Si": 0.62, "share_of_its_oxygens_on_Hf": 0.5}, "Ca": {"effective_coordination_number": 4.53, "oxygen_bond_angstrom": 2.308, "share_of_its_oxygens_on_Si": 0.4, "share_of_its_oxygens_on_Hf": 0.7}}, "Si_O_Si_bridges": 44, "oxygens_on_one_Si": 8, "O_O_bonds": 0}, "structure_from_the_learned_potentials": {"cell_angstrom": [10.5, 10.5, 28.0], "elements": "Si O O O O Si Si O O O Si O Si O O Si Si O Si Si O O O O O O O Si O O Si O O O O O O O Si O Si Si O O Si O Si O O O O Si O O O O Si O O O Si O O Si O O Si O O Si Si Si O O O O Hf O O Hf Hf O O O O O Hf O O O O O Hf O O O Hf O O O O O O Hf O O Hf Hf Hf O O O O O Hf O O Hf Hf Hf O O Hf O O Hf O O O O Hf Hf O O Hf O Hf O Hf Hf O Hf Hf O O O Al O Ca Ca O Al O", "tags": "111110100100100011010101010011010011110010011010100100100001111001011011112111211211121112121122212211112122121221111112222221212122112222122222111111111", "positions_angstrom": [[7.014, 10.187, 13.61], [4.19, 7.572, 12.352], [2.521, 8.562, 10.688], [8.912, 0.535, 10.585], [5.598, 3.013, 16.869], [1.683, 9.349, 6.136], [9.155, 6.968, 9.828], [3.358, 4.165, 8.731], [4.925, 0.256, 5.893], [8.596, 8.406, 10.356], [9.61, 0.079, 6.32], [5.833, 0.377, 8.36], [3.166, 1.693, 11.547], [0.012, 7.313, 9.012], [5.95, 8.423, 5.564], [5.747, 9.278, 8.63], [8.563, 2.078, 10.234], [1.939, 2.775, 11.784], [7.364, 8.308, 6.408], [6.164, 2.462, 12.344], [2.105, 6.207, 7.979], [8.816, 6.19, 13.717], [8.967, 1.576, 6.142], [5.654, 9.396, 13.361], [4.511, 8.769, 7.684], [5.225, 8.729, 10.099], [7.072, 8.589, 7.991], [4.584, 9.181, 6.09], [7.191, 2.476, 11.05], [2.557, 0.273, 12.08], [1.116, 0.447, 8.441], [6.067, 3.925, 12.948], [8.209, 4.13, 6.832], [3.106, 8.949, 5.412], [8.702, 5.835, 16.7], [0.256, 4.428, 12.639], [8.166, 9.613, 12.644], [4.609, 1.951, 12.211], [8.014, 2.541, 7.064], [8.266, 6.064, 8.732], [10.133, 6.06, 12.706], [0.682, 6.831, 7.607], [0.907, 7.991, 6.529], [0.145, 9.346, 11.843], [3.977, 7.861, 10.78], [1.533, 2.036, 8.426], [9.104, 9.619, 11.342], [8.243, 2.182, 8.636], [1.445, 4.882, 10.259], [2.145, 10.183, 7.447], [6.48, 2.259, 6.656], [1.593, 9.755, 11.24], [10.131, 0.107, 7.877], [10.202, 5.732, 6.951], [9.918, 3.002, 10.561], [7.892, 6.78, 6.239], [8.597, 5.654, 7.182], [3.987, 2.076, 7.466], [8.492, 9.428, 6.0], [9.509, 6.155, 11.194], [0.738, 3.73, 11.189], [3.762, 6.421, 10.042], [7.47, 10.092, 15.143], [5.31, 1.259, 7.097], [0.48, 10.253, 5.441], [3.531, 1.772, 9.979], [3.064, 2.584, 8.664], [1.146, 0.078, 9.954], [3.826, 8.356, 14.913], [2.675, 5.5, 9.299], [4.944, 7.996, 13.742], [8.676, 5.387, 15.108], [9.187, 0.42, 16.949], [2.049, 0.066, 16.914], [2.002, 9.315, 20.774], [9.994, 1.966, 13.794], [7.267, 9.49, 17.121], [7.288, 8.019, 18.733], [9.001, 9.315, 20.772], [3.808, 9.254, 16.806], [1.979, 6.781, 18.422], [3.752, 8.988, 22.587], [5.665, 8.254, 16.869], [2.046, 5.388, 16.902], [0.268, 0.159, 18.956], [1.998, 1.342, 20.572], [0.355, 4.103, 17.056], [0.183, 5.438, 18.764], [5.577, 5.542, 17.098], [5.501, 4.063, 20.772], [7.242, 0.215, 18.794], [9.002, 4.067, 20.776], [5.517, 6.964, 18.484], [1.482, 3.124, 15.698], [3.751, 1.296, 22.527], [0.25, 6.548, 22.537], [3.753, 10.428, 21.056], [5.328, 0.212, 16.889], [7.252, 6.547, 22.532], [2.003, 4.066, 20.771], [3.694, 8.001, 18.418], [1.758, 8.046, 16.714], [3.778, 0.223, 18.967], [5.422, 1.549, 18.373], [0.254, 3.737, 22.586], [0.272, 7.993, 18.79], [5.501, 7.842, 22.162], [0.25, 10.43, 21.057], [7.175, 4.198, 17.391], [7.25, 3.737, 22.588], [8.94, 3.153, 17.004], [0.251, 8.99, 22.586], [8.999, 1.343, 20.576], [0.459, 2.636, 18.428], [3.933, 4.344, 16.957], [4.098, 4.787, 15.009], [3.517, 2.693, 18.16], [9.027, 1.657, 18.488], [8.989, 6.943, 18.465], [9.001, 7.843, 22.163], [9.003, 6.594, 20.578], [3.753, 6.546, 22.534], [5.501, 2.591, 22.162], [5.499, 1.342, 20.576], [0.251, 1.296, 22.529], [2.083, 1.344, 18.47], [7.25, 8.988, 22.587], [3.73, 5.476, 18.875], [5.499, 6.59, 20.579], [7.293, 4.509, 15.166], [9.002, 2.591, 22.162], [2.001, 7.844, 22.166], [7.208, 2.691, 18.769], [7.35, 5.479, 18.956], [0.252, 5.182, 21.063], [5.502, 9.313, 20.77], [3.752, 5.18, 21.061], [7.252, 1.295, 22.533], [0.269, 9.408, 17.329], [7.252, 5.178, 21.061], [2.0, 6.594, 20.581], [2.002, 2.591, 22.158], [7.253, 10.429, 21.059], [3.751, 3.737, 22.586], [0.851, 6.879, 13.248], [10.088, 4.568, 15.12], [0.474, 3.248, 14.218], [6.823, 1.316, 13.356], [8.417, 1.756, 15.116], [2.302, 6.617, 14.84], [5.861, 6.741, 14.114], [5.703, 5.004, 14.263], [9.048, 8.39, 16.938]]}, "structure_after_r2SCAN": {"cell_angstrom": [10.5, 10.5, 28.0], "elements": "Si O O O O Si Si O O O Si O Si O O Si Si O Si Si O O O O O O O Si O O Si O O O O O O O Si O Si Si O O Si O Si O O O O Si O O O O Si O O O Si O O Si O O Si O O Si Si Si O O O O Hf O O Hf Hf O O O O O Hf O O O O O Hf O O O Hf O O O O O O Hf O O Hf Hf Hf O O O O O Hf O O Hf Hf Hf O O Hf O O Hf O O O O Hf Hf O O Hf O Hf O Hf Hf O Hf Hf O O O Al O Ca Ca O Al O", "tags": "111110100100100011010101010011010011110010011010100100100001111001011011112111211211121112121122212211112122121221111112222221212122112222122222111111111", "positions_angstrom": [[7.086, 10.23, 13.556], [4.265, 7.546, 12.34], [2.564, 8.562, 10.712], [8.973, 0.538, 10.548], [5.767, 3.062, 16.756], [1.683, 9.349, 6.136], [9.158, 6.968, 9.818], [3.358, 4.165, 8.731], [4.925, 0.256, 5.893], [8.62, 8.409, 10.353], [9.61, 0.079, 6.32], [5.833, 0.377, 8.36], [3.221, 1.704, 11.539], [0.012, 7.313, 9.012], [5.95, 8.423, 5.564], [5.747, 9.278, 8.63], [8.602, 2.075, 10.214], [1.995, 2.79, 11.767], [7.364, 8.308, 6.408], [6.222, 2.496, 12.32], [2.105, 6.207, 7.979], [8.994, 6.263, 13.674], [8.967, 1.576, 6.142], [5.733, 9.444, 13.253], [4.511, 8.769, 7.684], [5.246, 8.723, 10.098], [7.072, 8.589, 7.991], [4.584, 9.181, 6.09], [7.238, 2.48, 11.026], [2.615, 0.285, 12.074], [1.116, 0.447, 8.441], [6.155, 3.969, 12.893], [8.209, 4.13, 6.832], [3.106, 8.949, 5.412], [8.918, 5.846, 16.609], [0.325, 4.433, 12.591], [8.24, 9.65, 12.614], [4.662, 1.991, 12.196], [8.014, 2.541, 7.064], [8.266, 6.064, 8.732], [10.268, 6.077, 12.628], [0.682, 6.831, 7.607], [0.907, 7.991, 6.529], [0.192, 9.35, 11.836], [4.01, 7.848, 10.777], [1.533, 2.036, 8.426], [9.161, 9.627, 11.308], [8.243, 2.182, 8.636], [1.446, 4.88, 10.234], [2.145, 10.183, 7.447], [6.48, 2.259, 6.656], [1.642, 9.764, 11.245], [10.131, 0.107, 7.877], [10.202, 5.732, 6.951], [9.953, 2.996, 10.535], [7.892, 6.78, 6.239], [8.597, 5.654, 7.182], [3.987, 2.076, 7.466], [8.492, 9.428, 6.0], [9.559, 6.146, 11.16], [0.773, 3.713, 11.157], [3.77, 6.414, 10.04], [7.574, 10.119, 15.07], [5.31, 1.259, 7.097], [0.48, 10.253, 5.441], [3.556, 1.765, 9.967], [3.064, 2.584, 8.664], [1.194, 0.068, 9.948], [3.995, 8.38, 14.859], [2.675, 5.5, 9.299], [5.082, 8.028, 13.676], [8.843, 5.414, 15.023], [9.348, 0.45, 16.832], [2.224, 0.107, 16.802], [2.191, 9.363, 20.651], [10.204, 1.926, 13.735], [7.446, 9.518, 17.042], [7.471, 8.057, 18.628], [9.189, 9.363, 20.649], [3.979, 9.316, 16.737], [2.149, 6.832, 18.303], [3.941, 9.037, 22.464], [5.833, 8.305, 16.784], [2.216, 5.431, 16.795], [0.446, 0.205, 18.826], [2.187, 1.39, 20.449], [0.518, 4.154, 16.95], [0.366, 5.484, 18.653], [5.762, 5.587, 16.976], [5.69, 4.111, 20.649], [7.429, 0.259, 18.689], [9.191, 4.115, 20.653], [5.692, 7.0, 18.368], [1.667, 3.184, 15.596], [3.94, 1.344, 22.404], [0.439, 6.596, 22.414], [3.942, 10.476, 20.933], [5.504, 0.266, 16.784], [7.44, 6.595, 22.409], [2.191, 4.115, 20.648], [3.862, 8.039, 18.317], [1.924, 8.076, 16.6], [3.954, 0.256, 18.836], [5.59, 1.598, 18.254], [0.443, 3.785, 22.463], [0.452, 8.048, 18.679], [5.69, 7.89, 22.039], [0.439, 10.478, 20.934], [7.347, 4.228, 17.292], [7.439, 3.785, 22.465], [9.105, 3.177, 16.898], [0.439, 9.038, 22.462], [9.188, 1.391, 20.453], [0.64, 2.682, 18.296], [4.101, 4.391, 16.855], [4.253, 4.885, 14.916], [3.689, 2.732, 18.044], [9.204, 1.691, 18.369], [9.173, 6.987, 18.359], [9.189, 7.891, 22.04], [9.191, 6.642, 20.455], [3.942, 6.595, 22.411], [5.69, 2.639, 22.039], [5.688, 1.39, 20.453], [0.44, 1.345, 22.406], [2.256, 1.386, 18.352], [7.438, 9.036, 22.464], [3.918, 5.517, 18.748], [5.688, 6.638, 20.456], [7.449, 4.566, 15.07], [9.19, 2.64, 22.039], [2.189, 7.892, 22.043], [7.379, 2.73, 18.661], [7.537, 5.522, 18.838], [0.44, 5.23, 20.94], [5.691, 9.361, 20.647], [3.941, 5.228, 20.938], [7.441, 1.344, 22.41], [0.443, 9.444, 17.198], [7.441, 5.227, 20.938], [2.189, 6.642, 20.458], [2.19, 2.64, 22.035], [7.441, 10.478, 20.936], [3.94, 3.786, 22.463], [1.021, 6.873, 13.112], [10.217, 4.543, 15.014], [0.642, 3.243, 14.135], [6.894, 1.359, 13.331], [8.585, 1.761, 15.018], [2.472, 6.646, 14.724], [6.061, 6.813, 14.02], [5.863, 5.08, 14.195], [9.223, 8.413, 16.823]]}, "run_times": ["melt and quench of 2 cells with the learned potential PET-MAD, 64 runs (153 atoms): 3,004 to 7,152 s each on 4 vCPUs (AMD EPYC).", "r²SCAN relaxation, 128 runs (153 atoms): 80 to 699 s each on 16 vCPUs (AMD EPYC, Intel Xeon).", "HSE06 single point, 4 runs (153 atoms): 375 to 753 s each on 16 vCPUs (AMD EPYC, Intel Xeon)."]}